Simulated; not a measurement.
{"fragment": "CH3CH2I", "formula": "C2H5I", "covered_by": "(MeCp)*, 3 in the cell, or 1.9 a nm²", "abbreviations": {"MeCp": "methylcyclopentadienyl, C6H7"}, "face": "Ru(0001)", "about": "Part of a network of reactions for the thermal atomic layer deposition of Ru on itself. The slab was cut from the crystal at rev-vdW-DF2's lattice (a = 2.711, c = 4.276 Å), and is 6.4 Å thick, with its lowest 50% of atoms held. In rev-vdW-DF2's tests of this slab with Cl, CO and an adatom, a finer k-mesh than the energies' moved an energy of adsorption by up to 0.01 eV (0.5%), a wider cell (where the site was the same) by 0.01 eV (0.6%), and more held layers by 0.07 eV (3.3%), where the percentages are of those energies' mean size.", "method": "Plane-wave PAW DFT in our DFT code. rev-vdW-DF2 made the structures and vibrations, from starts that learned potentials proposed, and r²SCAN+rVV10, optB88-vdW and RPBE are single points on those structures. optB88-vdW is close kin to rev-vdW-DF2, so their agreement shows little. RPBE has no dispersion, so it binds large fragments too weakly, to the slab and to each other. A star marks what is adsorbed. Energies are electronic, with no zero-point energy unless they say so. PET-MAD ran with D3 dispersion. The slab is Ru100, with its lowest 50 atoms held, in a cell of 1.59 nm² by 25 Å, with a dipole correction. Its k-mesh is 2×2 shifted for structures and 3×3 shifted for energies, which are extrapolated from a Gaussian smearing of 0.2 eV. Each energy had a search for lower electronic states. rev-vdW-DF2's also tested for a magnet, and the other methods have spin only where it found one. In a bond or a structure the slab's atoms are marked (s) and the layer's (l), and z is from the slab's highest atom under the layer alone. Atoms count as bonded within 1.22 times the sum of their covalent radii plus 0.1 Å, and hollows of different stacking aren't told apart. Wavenumbers are with the slab held still, so by the reduced mass the stretch of a bond to one of its atoms is too low, by up to about half where that atom is much the lighter. The layer is held still too, so the stretch of a heavy atom's bond to one of its light atoms can be several times too low. The layer's copies are spectators, and whatever the equation names is added to them. Every structure has that same count, which stay whole on the slab but are arranged anew, and its energy is taken against the layer alone, as its own search arranged it, which needn't be the lowest way. What is added can squeeze the spectators into the rest of a small cell, which can cost more than on a wide face at this coverage. Only a metal atom that is added, bare or in a complex, may bond to spectators, and not if one of its ligands is their like. Any other bond to one counts as another species, and so as another step. Whether such a layer would form, or last at a process's temperature, isn't tested here.", "the_layer_alone_in_rev-vdW-DF2": {"copies_by_their_bonds": {"C to 1 Ru (×5)": 2, "C to 1 Ru (×4); C to 2 Ru": 1}}, "known_errors": ["Against 9 binding energies of H, O and small molecules on Ru, Rh and Ir, derived from measurements, the mean absolute error was 0.33 eV (29% of the mean size) in rev-vdW-DF2, 0.49 (43%) in r²SCAN+rVV10, 0.33 (29%) in optB88-vdW and 0.29 (25%) in RPBE. In rev-vdW-DF2, all of them were too strong. RPBE's error is mostly that of NH₃ and two alkanes, which it binds too weakly or not at all. In rev-vdW-DF2, 7 differences between them of over 0.2 eV (0.61 on average) were 25% off, and 100% had the right sign. So rev-vdW-DF2 missed our pass mark (0.2 eV and 25%, with differences under 50% off and 85% right in sign). Trends between faces are barely tested. No measured case had a halogen, a precursor or a large ligand, or was on Mo or a compound.", "That check is of clean faces. Among spectators only two values were checked, water's binding among O on Ru and CO's barrier to burning among O on Rh (with 0.44 of a layer, against the measured 0.5), and the mean absolute error was 0.18 eV (20% of the mean size) in rev-vdW-DF2, 0.33 (37%) in r²SCAN+rVV10, 0.18 (21%) in optB88-vdW and 0.27 (30%) in RPBE. These are too few for a pass.", "A lower arrangement may exist. A fragment that is no step's reactant has seldom had such a start.", "Of 161 random states and tops on covered faces, a search twice as long from another seed found one lower by over 0.1 eV for 29 (18%), by 1.12 eV at most, and only a higher one for 25. It found one for 1 of the 2 that had none.", "In 14 random cases with no spin in the narrower cells, VASP's r²SCAN+rVV10 gave the saddles' heights over their two ends within 0.008 eV of this program's on average (1.0% of their mean size), and 0.04 eV at worst."], "search": "The learned potential PET-MAD relaxed 73 starts, and then 32 changes to the lowest. Another learned potential relaxed the lowest again. DFT relaxed 4 of the proposed structures.", "reaction": "CH3CH2I(g) → CH3CH2I*", "its_energy_eV": {"covered": {"rev-vdW-DF2": -1.2, "r²SCAN+rVV10": -1.37, "optB88-vdW": -1.21, "RPBE": -0.14, "range": "1.23 eV, 126% of their mean size (0.17 eV without RPBE)", "signs": "agree"}, "clean": {"rev-vdW-DF2": -1.43, "r²SCAN+rVV10": -1.64, "optB88-vdW": -1.4, "RPBE": -0.44}}, "rise_from_the_clean_face_eV": {"rev-vdW-DF2": 0.23, "r²SCAN+rVV10": 0.27, "optB88-vdW": 0.18, "RPBE": 0.3, "range": "0.12 eV, 49% of their mean size (0.09 eV without RPBE)", "signs": "agree"}, "in_rev-vdW-DF2": {"bonded": "I to 2 Ru", "bonded_on_the_clean_face": "I to 3 Ru", "bonds_to_the_slab_Å": {"I8–Ru(s)": [2.69, 2.72]}, "own_bonds_Å": {"C1–H2": 1.1, "C1–H3": 1.1, "C1–H4": 1.1, "C1–C5": 1.5, "C5–H6": 1.1, "C5–H7": 1.1, "C5–I8": 2.29}, "bader_charge_e": 0.07, "bader_charges_e": {"C1": 0.03, "H2": 0.0, "H3": 0.01, "H4": 0.01, "C5": -0.15, "H6": 0.04, "H7": 0.03, "I8": 0.08}, "work_function_eV": {"the_layer_alone": 3.84, "with_it": 3.5}, "wavenumbers_cm-1": "38 47 64 70 87 110 207 221 364 698 899 920 1022 1120 1194 1354 1398 1431 1438 2922 2929 2980 3007 3040", "to_the_nearest_spectators_Å": ["I8–H(l) 3.05", "I8–H(l) 3.11", "I8–H(l) 3.40"], "structure_Å": "C1 0.00 0.00 4.64; H2 -0.48 0.71 5.33; H3 0.86 -0.45 5.16; H4 -0.71 -0.81 4.42; C5 0.47 0.68 3.38; H6 0.89 0.00 2.61; H7 1.12 1.55 3.52; I8 -1.30 1.58 2.24; Ru(s) -1.85 0.32 -0.11; Ru(s) -0.49 2.66 -0.09; H(l) -4.20 2.51 2.37; H(l) -2.55 4.42 2.53; H(l) -2.65 -1.52 2.54"}, "notes": ["Some of the clean face's values are from a cell of another width."], "run_times": ["a search for a fragment's layers with the learned potential PET-MAD (217 atoms): 6,153 s on 16 vCPUs (AMD EPYC).", "anneals by molecular dynamics, and relaxations with a learned potential, and not DFT (139 atoms): 61 s on one shared H100.", "relaxations with a learned potential, and not DFT, 2 runs (139 to 147 atoms): 1 to 2 s each on one shared H100.", "rev-vdW-DF2 relaxation of a slab in our DFT code, 8 runs (139 to 147 atoms): 289 to 1,848 s each on 16 vCPUs (AMD EPYC, Intel Xeon).", "rev-vdW-DF2 single point on a slab in our DFT code, with a search for lower electronic states, 4 runs (139 to 147 atoms): 61 to 1,348 s each on 16 vCPUs (AMD EPYC, Intel Xeon).", "a search for a fragment's poses with the learned potential PET-MAD (108 atoms): 499 s on 16 vCPUs (AMD EPYC).", "a search for a fragment's poses among spectators with the learned potential PET-MAD (147 atoms): 538 s on 16 vCPUs (AMD EPYC).", "r²SCAN+rVV10 single point on a slab in our DFT code, with a search for lower electronic states, 2 runs (139 to 147 atoms): 494 to 630 s each on 16 vCPUs (AMD EPYC).", "optB88-vdW single point on a slab in our DFT code, with a search for lower electronic states, 2 runs (139 to 147 atoms): 117 to 165 s each on 16 vCPUs (AMD EPYC, Intel Xeon).", "RPBE single point on a slab in our DFT code, with a search for lower electronic states, 2 runs (139 to 147 atoms): 131 to 270 s each on 16 vCPUs (AMD EPYC, Intel Xeon).", "rev-vdW-DF2 force constants of an adsorbate by finite differences in our DFT code, 2 runs (147 atoms): 1,063 to 2,515 s each on 16 vCPUs (AMD EPYC, Intel Xeon)."]}